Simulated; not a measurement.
{"formula": "ScPS", "space_group": "P4/nmm", "property": "plasma frequency and Fermi velocity", "method": {"name": "r²SCAN", "program": "The DFT code and BoltzTraP2 26.3.1", "known_error": "In our tests on 28 metals, its plasma frequencies missed the measured ones by 13% in the median and were mostly too high, most of all in the magnets Fe and FeSn, at 1.7 and 2.6 times the measured."}, "caution": "Some of these results are doubtful; see the notes after them.", "structure": {"origin_choice": 2, "cell": {"a": 3.517, "c": 8.074}, "sites": [["Sc", "2c", 0.25, 0.25, 0.2785], ["P", "2a", 0.75, 0.25, 0], ["S", "2c", 0.25, 0.25, 0.6254]], "relaxed_in": "r²SCAN", "starting_structure": "a calculated one from the Alexandria database"}, "values": {"plasma_frequency_eV": null, "rms_fermi_velocity_1e5_m_per_s": null, "resistivity_times_mean_free_path_1e-16_ohm_m2": null}, "ground_state": {"method": "r²SCAN", "program": "dft", "energy_above_hull_meV_per_atom": 45, "magnetic_order": "none"}, "notes_on_the_results": {"notes": ["The sums over the Fermi surface are at 300 K, without spin–orbit coupling. The plasma frequency is Drude's, unscreened. All electrons are taken to have one mean free path λ, which isn't calculated. Correlations that make electrons heavier are left out. The figures below failed a check, so they are only a guide, and aren't given as values.", "The plasma frequency is 5.46 eV in the ab plane and 0.61 along c, with a root mean square of 4.47. The root-mean-square velocity is 11.8 × 10⁵ m/s. On their own k-mesh, these sums have 0.091 states per eV and atom at the Fermi level.", "The resistivity times λ is 21.6 × 10⁻¹⁶ Ω m² in the ab plane and 978 along c, with a harmonic mean of 32.1.", "These figures aren't settled: between the two densest k-meshes that were used, the lowest, the middle and the highest plasma frequency differ by 0.12, 0.77 and 0.77 eV, and their root mean square by 14%.", "These figures fail our check of the slopes at some points, where the interpolated ones are about 11% too shallow.", "The remaining notes are on the crystal's structure and ground state.", "Another structure of this formula, one built by analogy with a form of YPS, in space group Cmce, lies 14 meV per atom below the crystal."]}, "run_times": {"this_property": ["r²SCAN single point with band energies, 7 runs (6 atoms, 432 k-points): from 7 s (bands at 84 k-points) to 14 s (bands at 320 k-points) on 4 vCPUs (AMD EPYC), summing to 80 s.", "r²SCAN single point with band energies, 7 runs (6 atoms, 432 k-points): from 7 s (bands at 476 k-points) to 24 s (bands at 2,964 k-points) on 16 vCPUs (AMD EPYC), summing to 87 s.", "BoltzTraP2, band interpolation and Boltzmann transport, 4 runs (6 atoms, 3 bands): from 4 s (84 irreducible k-points) to 13 s (1,260 irreducible k-points) on 4 vCPUs (AMD EPYC), summing to 31 s.", "BoltzTraP2, band interpolation and Boltzmann transport, 2 runs (6 atoms, 3 bands): 48 s (3,230 irreducible k-points) and 6.2 min (8,892 irreducible k-points) on 32 vCPUs (Intel Xeon).", "Together these used 4.2 vCPU-hours."]}}